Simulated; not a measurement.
{"formula": "LiIn", "space_group": "Fd-3m", "property": "sound speeds, the Debye temperature, and rough estimates of the thermal conductivity", "method": {"name": "Christoffel's equation for sound, starting from the crystal as relaxed in PBEsol", "program": "dft", "run_in": "PBEsol", "by_quantity": ["Debye temperature, longitudinal speed of sound, transverse speed of sound: PBEsol, from the elastic constants"], "in_general": "The elastic constants, from strained cells in the ground state's own method, give the speeds and the Debye temperature. Cahill's model gives the conductivity of a glass, and Slack's formula a rough one for the crystal, with no scattering calculated and the anharmonicity guessed from Poisson's ratio. In our test on 51 measured crystals, with r²SCAN's elastic constants, Slack's was typically off by a factor of 2.6, either way. The ground state's own program gives the stresses. Our own scripts fit the elastic constants to them, and apply the published formulas."}, "structure": {"origin_choice": 2, "cell": {"a": 6.779}, "sites": [["Li", "8a", 0.125, 0.125, 0.125], ["In", "8b", 0.375, 0.375, 0.375]], "relaxed_in": "PBEsol", "starting_structure": "a measured one from the Crystallography Open Database"}, "values": {"longitudinal_sound_speed_of_a_polycrystal_in_km/s": 3.32, "shear_sound_speed_of_a_polycrystal_in_km/s": 1.65, "Debye_mean_of_the_sound_speeds_in_km/s": 1.69, "highest_sound_speed_in_any_direction_in_km/s": 3.96, "lowest_sound_speed_in_any_direction_in_km/s": 0.82, "acoustic_impedance_of_a_polycrystal_in_MRayl": 17.2, "Debye_temperature_from_the_elastic_constants_in_K": 187, "least_lattice_thermal_conductivity_at_300_K_by_Cahill's_model_in_W/(m_K)": 0.49, "lattice_thermal_conductivity_at_300_K_by_Slack's_formula_in_W/(m_K)": null}, "notes_on_the_results": {"notes": ["Sound, from the elastic constants by the DFT code's PBEsol: in a polycrystal 3.32 km/s lengthwise and 1.65 in shear, from a bulk modulus of 38.4 GPa, a shear modulus of 14.1 GPa and a density of 5.19 g/cm³. Its acoustic impedance is 17.2 MRayl.", "The three waves' speeds in km/s are 2.88, 2.49 and 2.49 along a. Over all directions they range from 0.82 to 3.96.", "Debye temperature: 187 K, from a mean speed of 1.69 km/s, which is over the single crystal's directions and weights the slowest waves most.", "Cahill's model gives 0.49 W/(m K) at 300 K for the conductivity that its lattice would have as a glass, which is roughly the least that it could have.", "In PBEsol it is a metal, whose electrons carry and scatter heat, so Slack's estimate is left out."]}, "run_times": {"this_calculation": ["PBEsol relaxation in a fixed cell for the elastic constants, 2 runs (4 atoms, 16×16×16 k-mesh, 3 steps): 11 to 13 s each on 16 vCPUs (Intel Xeon)."]}}